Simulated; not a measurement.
{"formula": "KHPO3F", "space_group": "P2_1", "property": "relaxed structure and formation energy", "method": {"name": "r²SCAN", "program": "dft", "known_error": "On oxides and halides in our tests, it missed measured formation enthalpies by 0.07 eV per atom and volumes by 1% on average. Its competing phases and elements may have used any of our builds. Put on one zero, their energies agreed within 0.13 meV per atom in nine of ten, but about one magnetic run in fifty ended in another state."}, "notes": ["The hull is built from a list of measured and predicted phases of these elements, in the same method. Most of those were relaxed by a learned potential and then loosely by DFT, which in a few left the potential's cell as it was.", "A label such as K1 counts that element's sites, in the structure's order.", "Our list of phases has no other structure of this formula, so none was compared.", "The gap in r²SCAN is typically 20 to 30% too narrow, by our tests."], "structure": {"cell": {"a": 7.207, "b": 14.023, "c": 7.669, "beta": 90.55}, "sites": [["K", "2a", 0.0029, 0, 0.194], ["K", "2a", 0.3074, 0.4946, 0.2791], ["K", "2a", 0.3052, 0.7368, 0.5946], ["K", "2a", 0.3778, 0.2661, 0.9251], ["H", "2a", 0.0418, 0.3176, 0.6198], ["H", "2a", 0.0715, 0.0972, 0.5206], ["H", "2a", 0.1812, 0.8493, 0.9214], ["H", "2a", 0.3606, 0.9458, 0.4127], ["P", "2a", 0.1469, 0.7372, 0.1206], ["P", "2a", 0.1942, 0.9925, 0.7173], ["P", "2a", 0.1977, 0.2559, 0.4048], ["P", "2a", 0.4547, 0.5093, 0.7811], ["O", "2a", 0.0048, 0.2993, 0.8084], ["O", "2a", 0.0412, 0.0456, 0.6117], ["O", "2a", 0.0798, 0.3355, 0.4957], ["O", "2a", 0.0852, 0.1666, 0.3788], ["O", "2a", 0.1047, 0.9426, 0.8669], ["O", "2a", 0.2381, 0.7845, 0.9569], ["O", "2a", 0.2897, 0.6967, 0.2399], ["O", "2a", 0.3057, 0.2959, 0.2594], ["O", "2a", 0.3268, 0.9359, 0.6093], ["O", "2a", 0.3395, 0.546, 0.6331], ["O", "2a", 0.3608, 0.4631, 0.9311], ["O", "2a", 0.3784, 0.9454, 0.2818], ["F", "2a", 0.0419, 0.6495, 0.0326], ["F", "2a", 0.3144, 0.0768, 0.7965], ["F", "2a", 0.343, 0.2297, 0.5565], ["F", "2a", 0.4362, 0.0992, 0.1426]], "relaxed_in": "r²SCAN", "before_relaxation": {"source": "a measured one from the Crystallography Open Database", "space_group": "P2_1", "cell": {"a": 7.273, "b": 14.086, "c": 7.655, "beta": 90.13}, "sites": [["K", "2a", 0.01, 0, 0.1938], ["K", "2a", 0.3039, 0.4969, 0.2788], ["K", "2a", 0.308, 0.7376, 0.5916], ["K", "2a", 0.379, 0.2678, 0.9256], ["H", "2a", 0.05, 0.3127, 0.609], ["H", "2a", 0.091, 0.0667, 0.536], ["H", "2a", 0.198, 0.8467, 0.934], ["H", "2a", 0.385, 0.9417, 0.386], ["P", "2a", 0.1457, 0.738, 0.1155], ["P", "2a", 0.2004, 0.993, 0.7144], ["P", "2a", 0.2018, 0.2571, 0.4077], ["P", "2a", 0.4478, 0.5101, 0.7821], ["O", "2a", 0.0029, 0.3006, 0.8115], ["O", "2a", 0.0457, 0.038, 0.6009], ["O", "2a", 0.0777, 0.3311, 0.4983], ["O", "2a", 0.0869, 0.1701, 0.369], ["O", "2a", 0.1127, 0.945, 0.8652], ["O", "2a", 0.2378, 0.7854, 0.9542], ["O", "2a", 0.2832, 0.697, 0.2366], ["O", "2a", 0.3001, 0.2989, 0.2599], ["O", "2a", 0.3296, 0.935, 0.6083], ["O", "2a", 0.3343, 0.547, 0.6353], ["O", "2a", 0.3548, 0.4652, 0.9312], ["O", "2a", 0.3889, 0.9463, 0.2815], ["F", "2a", 0.042, 0.6525, 0.0267], ["F", "2a", 0.3113, 0.08, 0.786], ["F", "2a", 0.3442, 0.2263, 0.5509], ["F", "2a", 0.4429, 0.0984, 0.1426]]}}, "values": {"formation_energy_eV_per_atom": -2.283, "energy_above_hull_meV_per_atom": 0, "cohesive_energy_eV_per_atom": 4.56, "band_gap_eV": 6.04, "gap_is_direct": true, "least_direct_gap_eV": 6.04, "density_g_per_cm3": 2.37, "volume_Å3_per_atom": 13.84, "magnetic_order": "none", "dimensions_of_bonding": 3, "is_polar": true, "nearest_neighbours_Å": {"H–O": 1.01, "P–O": 1.48, "P–F": 1.58, "K–O": 2.65, "K–F": 2.74}, "neighbours": {"K1": "2 F at 2.74 and 3.44 Å and 8 O (6 at 2.74 to 2.89 and 2 at 3.28 to 3.37 Å) [2 more O at 3.92 to 4.03 Å]", "K2": "8 O (6 at 2.74 to 2.88 and 2 at 3.24 to 3.25 Å) and 1 F at 3.02 Å [1 more F at 3.45 Å]", "K3": "7 O at 2.70 to 3.17 Å and 2 F at 2.80 and 3.34 Å", "K4": "5 O at 2.65 to 2.92 Å and 3 F (1 at 2.87, 1 at 2.88 and 1 at 2.90 Å) [1 more F at 3.46 Å]", "H1, H2 and H3": "1 O at 1.02 to 1.03 Å, facing 1 O at 1.46 to 1.50 Å (O–H···O 171 to 178°)", "H4": "1 O at 1.01 Å, facing 1 O at 1.54 Å (O–H···O 174°)", "P1, P2, P3 and P4": "3 O at 1.48 to 1.58 Å and 1 F at 1.58 to 1.60 Å", "O1 and O4": "1 H at 1.46 to 1.50 Å (bonded to another atom), 1 P at 1.50 Å and 2 K at 2.79 to 2.99 Å", "O2": "1 H at 1.03 Å, 1 P at 1.55 Å and 2 K at 2.75 and 3.28 Å", "O3": "1 H at 1.02 Å, 1 P at 1.57 Å and 3 K (1 at 3.17, 1 at 3.24 and 1 at 3.37 Å)", "O5": "1 H at 1.48 Å (bonded to another atom), 1 P at 1.50 Å and 2 K at 2.74 and 3.25 Å", "O6": "1 H at 1.03 Å, 1 P at 1.57 Å and 2 K at 2.90 and 2.92 Å", "O7, O8, O10 and O11": "1 P at 1.48 to 1.49 Å and 3 K at 2.65 to 3.12 Å", "O9": "1 P at 1.50 Å and 2 K at 2.80 and 2.88 Å", "O12": "1 H at 1.01 Å, 1 P at 1.58 Å and 1 K at 2.89 Å", "F1": "1 P at 1.59 Å and 1 K at 2.74 Å", "F2 and F3": "1 P at 1.58 to 1.60 Å and 2 K at 2.80 to 3.02 Å", "F4": "1 P at 1.59 Å and 3 K (1 at 2.90, 1 at 3.34 and 1 at 3.44 Å)"}, "shortest_distances_of_other_pairs_Å": {"K–P": 3.31}, "lowest_mixture_of_other_formulas": [{"formula": "KH2PO4", "space_group": "Fdd2", "share_of_atoms": 0.571, "formation_energy_eV_per_atom": -1.964, "structure_is_from": "the Materials Project"}, {"formula": "K2P2O5F2", "space_group": "C2/c", "share_of_atoms": 0.314, "formation_energy_eV_per_atom": -2.592, "structure_is_from": "the Materials Project"}, {"formula": "KPF6", "space_group": "R-3", "share_of_atoms": 0.114, "formation_energy_eV_per_atom": -3.022, "structure_is_from": "the Materials Project"}], "energy_above_that_mixture_meV_per_atom": -1}, "measured": ["The calculation began from the structure of COD 8104147 (Zeitschrift für Kristallographie 218, 604, 2003).", "Measured: volume 14.00 Å³/atom (diffraction)."], "notes_on_the_results": {"notes": ["DFT reaches this structure both by itself and after a learned potential has taken the relaxation's first steps. No distortion of lower symmetry was looked for, except any that an order of spins or orbitals brings, so the crystal may be unstable against one.", "The formation energy is relative to bcc K, H₂ molecules, black P (measured enthalpies usually start from red P or else from white P, which lies higher), O₂ molecules and F₂ molecules.", "The relaxed crystal is itself among the listed phases, one from the Materials Project, and the Materials Project or the COD lists a sample in its space group.", "No moments survive from a start with parallel spins.", "The band gap is direct, at Γ."]}, "run_times": {"relaxation_and_ground_state": ["The learned potential PET-MAD, first guess at the structure, which DFT may not use (56 atoms): 18 s on 4 vCPUs (Intel Xeon).", "r²SCAN single point, 3 runs (56 atoms): from 31 s to 37 s (both of those: 18 k-points, spin-polarised) on 16 vCPUs (AMD EPYC), summing to 1.7 min.", "r²SCAN relaxation, 2 runs (56 atoms): 32 s (8 k-points, 9 steps) and 51 s (18 k-points, 7 steps) on 16 vCPUs (AMD EPYC).", "r²SCAN single point with band energies, 2 runs (56 atoms, 18 k-points): 36 s (bands at 10 k-points) and 44 s (bands at 28 k-points) on 16 vCPUs (AMD EPYC).", "Together these used 72 vCPU-minutes."]}}